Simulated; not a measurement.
{"formula": "SrMnGe3", "space_group": "P6_3/mmc", "property": "plasma frequency and Fermi velocity", "method": {"name": "r²SCAN", "program": "The DFT code and BoltzTraP2 26.3.1", "known_error": "In our tests on 28 metals, its plasma frequencies missed the measured ones by 13% in the median and were mostly too high, most of all in the magnets Fe and FeSn, at 1.7 and 2.6 times the measured."}, "notes": ["BoltzTraP2 interpolated the bands from 576 irreducible k-points. The sums over the Fermi surface are at 300 K, without spin–orbit coupling. The plasma frequency is Drude's, unscreened. All electrons are taken to have one mean free path λ, which isn't calculated. Correlations that make electrons heavier are left out.", "These are the figures of the magnetic order that is given, and can change much with that order.", "The remaining notes are on the crystal's structure and ground state.", "r²SCAN can give a metal moments that are too large, or that the real one lacks, and can choose the wrong order."], "structure": {"cell": {"a": 6.211, "c": 5.935}, "sites": [["Sr", "2c", "1/3", "2/3", 0.25], ["Mn", "2a", 0, 0, 0], ["Ge", "6h", 0.8055, 0.611, 0.25]], "relaxed_in": "r²SCAN", "starting_structure": "a calculated one from the Alexandria database"}, "values": {"plasma_frequency_eV": 2.92, "rms_fermi_velocity_1e5_m_per_s": 4.64, "resistivity_times_mean_free_path_1e-16_ohm_m2": 29.2, "lowest_plasma_frequency_eV": 2.77, "highest_plasma_frequency_eV": 3.19, "resistivity_times_mean_free_path_along_best_axis_1e-16_ohm_m2": 24.8, "resistivity_times_mean_free_path_along_worst_axis_1e-16_ohm_m2": 32.0, "spin_polarisation_of_current_percent": 15}, "ground_state": {"method": "r²SCAN", "program": "dft", "energy_above_hull_meV_per_atom": 93, "magnetic_order": "ferromagnetic"}, "notes_on_the_results": {"notes": ["The plasma frequency is 2.77 eV in the ab plane and 3.19 along c, with a root mean square of 2.92.", "The resistivity times λ is 32.0 × 10⁻¹⁶ Ω m² in the ab plane and 24.8 along c, with a harmonic mean of 29.2.", "The mean plasma frequency is 2.21 eV for the majority spin and 1.91 eV for the minority spin, which add in squares. In these sums the two spins have 0.15 and 0.15 states per eV and atom, with root-mean-square velocities of 4.93 and 4.31 × 10⁵ m/s. With one relaxation time, the current's spin polarisation is 15%, in favour of the majority spin."]}, "run_times": {"this_property": ["r²SCAN single point with band energies, 7 runs (10 atoms, 576 k-points, spin-polarised): from 15 s (bands at 96 k-points) to 34 s (bands at 576 k-points) on 16 vCPUs (AMD EPYC), summing to 3.0 min.", "BoltzTraP2, band interpolation and Boltzmann transport, 4 runs (10 atoms, 10 bands): from 6 s (50 irreducible k-points) to 10 s (576 irreducible k-points) on 4 vCPUs (Intel Xeon), summing to 31 s.", "Together these used 50 vCPU-minutes."]}}